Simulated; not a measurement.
{"formula": "K4Nb6O17", "space_group": "Pnma", "property": "a calculation that gave no result", "of": "the optical frequencies, with the atoms that move in each", "method": {"name": "lattice dynamics at Γ, starting from the crystal as relaxed in rev-vdW-DF2", "program": "VASP 6.6.1", "in_general": "The harmonic frequencies at the zone centre of the primitive cell are calculated in the ground state's own method and magnetic order, for a metal or an insulator. They leave out the longitudinal shift, anharmonicity and the rest of the zone, so they can't show that a crystal is stable. Against 15 or more crystals' measurements, r²SCAN's and HSE06's highest frequency was typically 2 or 3% off, more if soft. Our DFT code gives the force constants, or VASP the forces on displaced atoms, from which our own scripts take them. The scripts impose the crystal's symmetry and the acoustic sum rule, and find the modes."}, "notes": ["Its times may leave out other runs that it had begun."], "structure": {"cell": {"a": 33.03, "b": 7.852, "c": 6.495}, "sites": [["K", "4c", 0.0197, 0.25, 0.2187], ["K", "4c", 0.0845, 0.25, 0.6643], ["K", "4c", 0.2172, 0.25, 0.3483], ["K", "4c", 0.2809, 0.25, 0.8459], ["Nb", "4c", 0.4049, 0.25, 0.358], ["Nb", "4c", 0.4519, 0.25, 0.8142], ["Nb", "8d", 0.1257, 0.0067, 0.2344], ["Nb", "8d", 0.1751, 0.0023, 0.7915], ["O", "4c", 0.0045, 0.25, 0.6276], ["O", "4c", 0.12, 0.25, 0.2117], ["O", "4c", 0.1698, 0.25, 0.7744], ["O", "4c", 0.3421, 0.25, 0.2833], ["O", "4c", 0.3806, 0.25, 0.6946], ["O", "4c", 0.4293, 0.25, 0.1046], ["O", "4c", 0.455, 0.25, 0.51], ["O", "8d", 0.0675, 0.5113, 0.3059], ["O", "8d", 0.1085, 0.5115, 0.9099], ["O", "8d", 0.1486, 0.0029, 0.4961], ["O", "8d", 0.1797, 0.5028, 0.0909], ["O", "8d", 0.2261, 0.5241, 0.7057]], "relaxed_in": "rev-vdW-DF2", "starting_structure": "a measured one from the Crystallography Open Database"}, "notes_on_the_results": {"notes": ["It was stopped before it finished."]}, "run_times": {"this_calculation": ["VASP, rev-vdW-DF2 forces in one displaced cell for Γ phonons, unfinished (108 atoms, 18 k-points): 4.0 h on 16 vCPUs (AMD EPYC)."]}}